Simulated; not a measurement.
{"formula": "Dy3AgGeS7", "space_group": "P6_3", "property": "point defect", "of": {"defect": "Zr on Dy's site"}, "method": {"name": "DD-RSH-CAM supercell at one k-point, with the atoms held where r²SCAN left them after a search in PBEsol, and corrected for its size", "program": "VASP 6.6.1, with our DFT code for the band gap and the permittivities, and pydefect 0.10.1 for the correction", "known_error": "Seventeen donors' levels were 0.19 eV from measured ones on average, but the six deeper than 0.1 eV were 0.4 off and the worst 1.7."}, "notes": ["Charges from +1 to −3 were calculated, in a supercell of 48 atoms whose images lie 10.0 Å apart. There, at one mean-value k-point, away from Γ, VASP relaxed 19 defect structures with PBEsol, and then, with r²SCAN, the best at each charge that the defect held. A relaxation stops, often at its first step in the second functional, once it is predicted to gain under 4 meV more in the first or 8 meV in the second, and that gain is counted. One that runs out of steps may have up to 50 meV left. The size correction (after Kumagai and Oba) uses a static permittivity of 15.8 to 16.3 by axis.", "Where Zr has a partly filled d or f shell, its levels are less sure, since its structures and spins come from semilocal functionals, and a hybrid too can misplace such a shell.", "Only the nearest neighbours are listed, so longer bonds may be left out.", "The remaining notes are on the crystal's structure and ground state.", "Dy is calculated as trivalent, with its 4f electrons held in the core, so their moment and levels are left out. Its PAW file is pslibrary's, regenerated with an added f projector that was set by agreement with VASP.", "r²SCAN puts Cu's and Ag's filled d levels too high, so such a compound's gap is typically 0.6 to 1.1 eV too narrow, and can close."], "caution": "Some of these results are doubtful; see the notes after them.", "values": {"host_band_gap_eV": 3.15, "stable_charges": null, "transition_levels": [{"charges": "+1/0", "above_valence_band_eV": 2.16, "below_conduction_band_eV": 1.0}, {"charges": "0/-3", "above_valence_band_eV": null, "below_conduction_band_eV": null}]}, "structure": {"cell": {"a": 9.981, "c": 5.774}, "sites": [["Ag", "2a", 0, 0, 0], ["Dy", "6c", 0.1332, 0.361, 0.3978], ["Ge", "2b", "1/3", "2/3", 0.813], ["S", "2b", "1/3", "2/3", 0.1919], ["S", "6c", 0.107, 0.275, 0.9366], ["S", "6c", 0.1016, 0.5807, 0.6514]], "relaxed_in": "r²SCAN", "starting_structure": "a guess, made by putting other elements into another crystal's structure, and relaxing or resizing it with learned potentials"}, "ground_state": {"method": "r²SCAN", "program": "our DFT code", "energy_above_hull_meV_per_atom": 10, "magnetic_order_without_4f_moments": "none"}, "notes_on_the_results": {"notes": ["VASP then ran DD-RSH-CAM on five of the defect's structures and on the perfect cell, with the atoms held. Those are the states that were stable in r²SCAN or might become so, with any other spin that lay lowest in PBEsol but that neither of the two could hold, and the hybrid hasn't tested any other charge. The valence-band top is the perfect cell's highest level, moved by r²SCAN's step from its k-point to the true top, and the gap of 3.2 eV is DD-RSH-CAM's by our DFT code. The 4f electrons of Dy are held in the core, so any band edge, level or trapping that they would bring is left out. DD-RSH-CAM's share of exact exchange falls from 100% at short range to 14% at long range, which is the inverse of the crystal's electronic permittivity, and is half way between at 0.4 Å.", "The study in r²SCAN has these doubts. The closed shell at a charge of −1 came out unstable beside a stable open one, from whose structure it wasn't started. So a lower form or spin of it may have been missed, and its energy and levels aren't settled. The hybrid ran only on its structures, so a level beside a charge of −1 isn't settled here either.", "As the Fermi level rises through the gap, the defect's charge seems to go from +1 to 0, then −3. (+1/0) lies 2.16 eV above the valence-band top and 1.00 eV below the conduction-band bottom. (0/−3) isn't settled, and came out 2.63 eV above the valence-band top and 0.52 eV below the conduction-band bottom. It takes more than one electron at once (negative U), and there the charge −1 lies 0.32 eV higher and −2 lies 0.53 eV higher.", "Counting from the valence-band top, the study from r²SCAN's energies, in HSE06's gap of 2.9 eV, has (+1/0) at 2.07 eV; (0/−3) at 2.41 eV. That puts (+1/0) 0.86 eV and (0/−3) 0.51 eV below HSE06's conduction-band bottom. Not all of that study's levels are settled.", "At a charge of +1, it has 8 S at 2.55 to 3.14 Å and 1 Ag at 3.16 Å, where Dy had 8 S at 2.77 to 3.20 Å and 1 Ag at 3.21 Å. At a charge of 0, with one unpaired electron and 84% of the atoms' spin on one Zr, it has 8 S at 2.67 to 3.24 Å and 1 Ag at 3.26 Å, where Dy had 8 S at 2.77 to 3.20 Å and 1 Ag at 3.21 Å. At a charge of −3, it has 6 S at 2.40 to 2.76 Å, where Dy had 8 S at 2.77 to 3.20 Å and 1 Ag at 3.21 Å (of which 1 Ag is now 3.46 Å away and 2 S are now 3.37 to 3.82 Å away), and lies 0.5 Å off the site, and one S atom has moved 0.7 Å off its site."]}, "run_times": {"this_property": ["Our DFT code, r²SCAN DFPT permittivity and Born charges with their ground state (24 atoms, 45 k-points, 288-point k-mesh for the field's response in a reduced basis): 14 min on 16 vCPUs (Intel Xeon).", "Our DFT code, RPA@r²SCAN dielectric matrix at one q-point with its ground state (24 atoms, 2 k-points, 2,078 empty bands, 150 eV screening cutoff): 3.2 min on 16 vCPUs (Intel Xeon).", "Our DFT code, DD-RSH-CAM single point (24 atoms, 36 k-points): 2.5 min on 16 vCPUs (AMD EPYC).", "Our DFT code, DD-RSH-CAM's screened stand-in single point with band energies (24 atoms, 36 k-points, bands at 4 k-points): 8.2 min on 16 vCPUs (Intel Xeon).", "Our DFT code, r²SCAN single point (24 atoms, 36 k-points): 14 s on 4 vCPUs (AMD EPYC).", "Our DFT code, HSE06 single point with band energies (24 atoms, 36 k-points, bands at 4 k-points): 11 min on 16 vCPUs (Intel Xeon).", "Our DFT code, r²SCAN single point with band energies (24 atoms, 45 k-points, bands at 4 k-points): 22 s on 4 vCPUs (AMD EPYC).", "Our DFT code, r²SCAN DFPT Γ-point phonons, permittivity and Born charges with their ground state (24 atoms, 45 k-points, 288-point k-mesh for the field's response in a reduced basis): 26 min on 16 vCPUs (Intel Xeon).", "pydefect, finite-size charge corrections, 24 runs: 2 to 3 s each on 4 vCPUs, summing to 57 s.", "Its runs, timed or not, include those on the perfect crystal, and the semilocal search for the defect's structures."]}}